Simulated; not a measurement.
{"fragment": "Si3H8", "formula": "Si3H8", "covered_by": "Me-amd*, 4 in the cell, or 2.7 a nm²", "abbreviations": {"Me-amd": "N,N'-dimethylacetamidinate, C4H9N2"}, "face": "CoSi₂(111)", "about": "Part of a network of reactions for the thermal atomic layer deposition of CoSi2 on itself. The slab was cut from the crystal at rev-vdW-DF2's lattice (a = 5.349 Å), and is 10.7 Å thick, with its lowest 50% of atoms held and Si outermost. In rev-vdW-DF2 it had the lowest surface energy of 18 endings of 9 low-index faces that aren't polar, each in its smallest cell, at chemical potentials midway between those of the film's equilibria with its two neighbouring solids. In rev-vdW-DF2's tests of this slab with Cl, CO and an adatom, a finer k-mesh than the energies' moved an energy of adsorption by up to 0.02 eV (1.6%), a wider cell (where the site was the same) by 0.01 eV (1.2%), and more held layers by 0.09 eV (7.5%), where the percentages are of those energies' mean size.", "method": "Plane-wave PAW DFT in our DFT code. rev-vdW-DF2 made the structures and vibrations, from starts that learned potentials proposed, and r²SCAN+rVV10, optB88-vdW and RPBE are single points on those structures. optB88-vdW is close kin to rev-vdW-DF2, so their agreement shows little. RPBE has no dispersion, so it binds large fragments too weakly, to the slab and to each other. A star marks what is adsorbed. Energies are electronic, with no zero-point energy unless they say so. PET-MAD ran with D3 dispersion. The slab is Co48Si96, with its lowest 72 atoms held, in a cell of 1.49 nm² by 32.5 Å, with a dipole correction. Its k-mesh is 2×2 shifted for structures and 3×3 shifted for energies, which are extrapolated from a Gaussian smearing of 0.2 eV. Each energy had a search for lower electronic states. rev-vdW-DF2's also tested for a magnet, and the other methods have spin only where it found one. In a bond or a structure the slab's atoms are marked (s) and the layer's (l), and z is from the slab's highest atom under the layer alone. Atoms count as bonded within 1.22 times the sum of their covalent radii plus 0.1 Å, and hollows of different stacking aren't told apart. Wavenumbers are with the slab held still, so by the reduced mass the stretch of a bond to one of its atoms is too low, by up to about half where that atom is much the lighter. The layer is held still too, so the stretch of a heavy atom's bond to one of its light atoms can be several times too low. The layer's copies are spectators, and whatever the equation names is added to them. Every structure has that same count, which stay whole on the slab but are arranged anew, and its energy is taken against the layer alone, as its own search arranged it, which needn't be the lowest way. What is added can squeeze the spectators into the rest of a small cell, which can cost more than on a wide face at this coverage. Only a metal atom that is added, bare or in a complex, may bond to spectators, and not if one of its ligands is their like. Any other bond to one counts as another species, and so as another step. Whether such a layer would form, or last at a process's temperature, isn't tested here.", "the_layer_alone_in_rev-vdW-DF2": {"copies_by_their_bonds": {"N to 1 Co; N to 1 Si": 3, "N to 1 Co and 1 Si; N to 1 Si": 1}}, "known_errors": ["Against 9 binding energies of H, O and small molecules on Ru, Rh and Ir, derived from measurements, the mean absolute error was 0.33 eV (29% of the mean size) in rev-vdW-DF2, 0.49 (43%) in r²SCAN+rVV10, 0.33 (29%) in optB88-vdW and 0.29 (25%) in RPBE. In rev-vdW-DF2, all of them were too strong. RPBE's error is mostly that of NH₃ and two alkanes, which it binds too weakly or not at all. In rev-vdW-DF2, 7 differences between them of over 0.2 eV (0.61 on average) were 25% off, and 100% had the right sign. So rev-vdW-DF2 missed our pass mark (0.2 eV and 25%, with differences under 50% off and 85% right in sign). Trends between faces are barely tested. No measured case had a halogen, a precursor or a large ligand, or was on Mo or a compound.", "That check is of clean faces. Among spectators only two values were checked, water's binding among O on Ru and CO's barrier to burning among O on Rh (with 0.44 of a layer, against the measured 0.5), and the mean absolute error was 0.18 eV (20% of the mean size) in rev-vdW-DF2, 0.33 (37%) in r²SCAN+rVV10, 0.18 (21%) in optB88-vdW and 0.27 (30%) in RPBE. These are too few for a pass.", "A lower arrangement may exist. A fragment that is no step's reactant has seldom had such a start.", "Of 161 random states and tops on covered faces, a search twice as long from another seed found one lower by over 0.1 eV for 29 (18%), by 1.12 eV at most, and only a higher one for 25. It found one for 1 of the 2 that had none.", "In 14 random cases with no spin in the narrower cells, VASP's r²SCAN+rVV10 gave the saddles' heights over their two ends within 0.008 eV of this program's on average (1.0% of their mean size), and 0.04 eV at worst."], "search": "The learned potential PET-MAD relaxed 56 starts, and then 32 changes to the lowest. The starts brought the free molecule down onto the layer or into a hole in it, or took its poses from the clean face, so a lower form may lie behind a barrier. Some were set aside, as a spectator broke up (1 start). Another learned potential relaxed the lowest again. DFT relaxed 4 of the proposed structures.", "reaction": "Si3H8(g) → Si3H8*", "its_energy_eV": {"covered": {"rev-vdW-DF2": -0.5, "r²SCAN+rVV10": -0.51, "optB88-vdW": -0.69, "RPBE": 0.47, "range": "1.16 eV, 214% of their mean size (0.19 eV without RPBE)", "signs": "differ, but only by RPBE's"}, "clean": {"rev-vdW-DF2": -0.52, "r²SCAN+rVV10": -0.5, "optB88-vdW": -0.63, "RPBE": 0.28}}, "rise_from_the_clean_face_eV": {"rev-vdW-DF2": 0.02, "r²SCAN+rVV10": -0.02, "optB88-vdW": -0.06, "RPBE": 0.19, "range": "0.25 eV, of values near zero (0.08 eV without RPBE)", "signs": "differ, but only by RPBE's"}, "in_rev-vdW-DF2": {"bonded": "it lies clear of the slab", "bonded_on_the_clean_face": "no bond to the slab", "bonds_to_the_slab_Å": "none, and the nearest contact is 3.68 Å", "own_bonds_Å": {"Si1–H2": 1.5, "Si1–H3": 1.5, "Si1–H4": 1.5, "Si1–Si5": 2.35, "Si5–H6": 1.5, "Si5–H7": 1.5, "Si5–Si8": 2.35, "Si8–H9": 1.5, "Si8–H10": 1.5, "Si8–H11": 1.5}, "bader_charge_e": -0.0, "bader_charges_e": {"Si1": 1.87, "Si5": 1.38, "Si8": 1.88}, "work_function_eV": {"the_layer_alone": 2.35, "with_it": 2.59}, "wavenumbers_cm-1": "37 44 52 60 77 96 114 141 160 323 385 412 418 454 546 566 668 693 845 853 883 911 915 921 922 2128 2133 2136 2137 2142 2145 2149 2153", "to_the_nearest_spectators_Å": ["H7–H(l) 2.37", "Si5–H(l) 2.96", "Si1–H(l) 3.07"], "structure_Å": "Si1 0.00 0.00 5.54; H2 -0.65 1.32 5.79; H3 0.37 -0.58 6.87; H4 -1.01 -0.90 4.91; Si5 1.94 0.31 4.26; H6 1.67 1.14 3.04; H7 2.49 -1.02 3.84; Si8 3.46 1.29 5.75; H9 3.86 0.28 6.78; H10 2.81 2.43 6.47; H11 4.71 1.81 5.11; H(l) 4.76 -1.57 4.22; H(l) 0.10 -1.31 2.61; H(l) -1.61 1.08 3.16"}, "notes": ["Some of the clean face's values are from a cell of another width."], "run_times": ["a search for a fragment's layers with the learned potential PET-MAD (249 atoms): 7,604 s on 16 vCPUs (AMD EPYC).", "anneals by molecular dynamics, and relaxations with a learned potential, and not DFT (204 atoms): 134 s on one shared H100.", "relaxations with a learned potential, and not DFT, 2 runs (204 to 215 atoms): 2 to 3 s each on one shared H100.", "rev-vdW-DF2 relaxation of a slab in our DFT code, 8 runs (204 to 215 atoms): 276 to 846 s each on 16 vCPUs (AMD EPYC, Intel Xeon).", "rev-vdW-DF2 single point on a slab in our DFT code, with a search for lower electronic states, 3 runs (204 to 215 atoms): 366 to 1,086 s each on 32 vCPUs (AMD EPYC, Intel Xeon).", "a search for a fragment's poses with the learned potential PET-MAD (155 atoms): 873 s on 16 vCPUs (AMD EPYC).", "a search for a fragment's poses among spectators with the learned potential PET-MAD (215 atoms): 1,480 s on 16 vCPUs (AMD EPYC).", "r²SCAN+rVV10 single point on a slab in our DFT code, with a search for lower electronic states, 2 runs (204 to 215 atoms): 314 to 640 s each on 32 vCPUs (Intel Xeon).", "optB88-vdW single point on a slab in our DFT code, with a search for lower electronic states, 2 runs (204 to 215 atoms): 87 to 161 s each on 32 vCPUs (AMD EPYC, Intel Xeon).", "RPBE single point on a slab in our DFT code, with a search for lower electronic states, 2 runs (204 to 215 atoms): 120 to 193 s each on 32 vCPUs (Intel Xeon).", "rev-vdW-DF2 single point on a slab in our DFT code, with a search for lower electronic states (204 atoms): 53 s on 16 vCPUs (AMD EPYC).", "rev-vdW-DF2 force constants of an adsorbate by finite differences in our DFT code, 2 runs (215 atoms): 1,003 to 2,057 s each on 16 vCPUs (AMD EPYC, Intel Xeon)."]}